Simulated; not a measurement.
{"formula": "KNbOCl4", "space_group": "C2", "property": "orbital make-up of the electronic states", "method": {"name": "r²SCAN+rVV10, with Löwdin's projections of the states", "program": "our DFT code", "known_error": "In our tests on 61 crystals, our DFT code and VASP agreed within 0.05 eV on a centre and 1 point on a share nine times in ten, but another choice of orbitals often changes a share by 10 to 60% of itself, and typically moves a centre by 0.1 eV, or by 0.3 for an early metal's d and 0.7 for a metal's p."}, "notes": ["Our DFT code projects the states on free atoms' orbitals, made orthogonal by Löwdin's method, and our own script averages over energy, so counts and shares are approximate.", "A shell's centre is the mean energy of the middle 80% of its filled states, over all its element's atoms, and its marks are the means around their 10% and 90% points. Its count includes its share of the bonds, so a formally empty shell has one too.", "What a shell has below the lowest energy that is counted, as in the 2s bands of N, O and F, is left out, so its count can be short.", "Energies are from the valence-band top, and states are counted down to −12 eV, or −17 for K 3p. A shell may have gaps between its marks, so its centre is a mean and needn't be a level. Weight in a distant band can pull a mark far out, and the centre too.", "The shares of the highest filled and the lowest empty state are means over any states that are degenerate with them. Those within 0.3 eV can differ, since a flatter band nearby can outweigh that state.", "The rest of the states lies in shells that aren't named, such as most elements' outer s, or in no orbital, as between the atoms. Most metals' empty p shells aren't projected on, so their neighbours' counts and shares take in part of that weight.", "The remaining notes are on the crystal's structure and ground state.", "The gap of a halide in r²SCAN+rVV10 is typically 25 to 35% too narrow, by our tests."], "values": {"filled_shells": {"K 3p": {"electrons_per_atom": 6.0, "centre_eV": -11.18, "lower_mark_eV": -11.2, "upper_mark_eV": -11.1}, "Nb 4d": {"electrons_per_atom": 2.8, "centre_eV": -2.91, "lower_mark_eV": -4.1, "upper_mark_eV": -1.7}, "O 2p": {"electrons_per_atom": 4.7, "centre_eV": -2.6, "lower_mark_eV": -4.4, "upper_mark_eV": -0.6}, "Cl 3p": {"electrons_per_atom": 5.4, "centre_eV": -1.25, "lower_mark_eV": -2.9, "upper_mark_eV": -0.2}}, "shares_within_0.3_eV_of_the_valence_band_top_percent": {"Cl 3p": 95, "O 2p": 4, "the rest": 1}, "shares_within_0.3_eV_of_the_conduction_band_bottom_percent": {"Nb 4d": 71, "Cl 3p": 24, "the rest": 5}, "shares_of_the_highest_filled_state_percent": {"Cl 3p": 99}, "shares_of_the_lowest_empty_state_percent": {"Nb 4d": 72, "Cl 3p": 18, "the rest": 10}}, "structure": {"cell": {"a": 12.165, "b": 3.996, "c": 7.144, "beta": 107.76}, "sites": [["K", "2a", 0, 0, 0], ["Nb", "2b", 0, 0.5613, 0.5], ["O", "2b", 0, 1.0016, 0.5], ["Cl", "4c", 0.1415, 0.493, 0.3334], ["Cl", "4c", 0.1463, 0.4933, 0.8106]], "relaxed_in": "r²SCAN+rVV10", "starting_structure": "a calculated one, made by putting other elements into a structure from the Materials Project or the Crystallography Open Database and relaxing it with the learned potential PET-OMat"}, "ground_state": {"method": "r²SCAN+rVV10", "program": "our DFT code", "energy_above_hull_meV_per_atom": 0, "magnetic_order": "none"}, "notes_on_the_results": {"notes": ["The highest energy at which K 3p holds most of the states is −11.12 eV, and the next band begins 5.90 eV above that."]}, "run_times": {"this_property": ["Our DFT code, r²SCAN+rVV10 single point with density of states (7 atoms, 196 k-points, 1,800-point k-mesh for the density of states): 31 s on 16 vCPUs (AMD EPYC)."]}}